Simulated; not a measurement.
{"material": "amorphous Sn₆₃Zn₁₉Si₁₀Ga₈ oxide", "family": "amorphous oxide semiconductors", "design": {"base": "Sn", "second": "Si", "second_percent": 10, "third": "Ga", "third_percent": 8, "fourth": "Zn", "fourth_percent": 19}, "nominal_atomic_percent": {"Ga": 2.89, "O": 63.9, "Si": 3.61, "Sn": 22.74, "Zn": 6.86}, "method": "One cell of this glass, which learned potentials quenched from the melt and DFT then relaxed. One cell's values scatter about the glass's. Springs kept the hot anions from pairing. So fast a quench leaves more disorder than a real glass has, and the composition may really crystallise or unmix. VASP then calculated the cells in r²SCAN+rVV10 at one k-point, without spin. A cell counts as relaxed if no force is over 0.15 eV/Å. A learned potential proposes how the ions follow a strain or a field, and directions in which it slides are pinned. That can leave one cell's modulus a fifth too high. The moduli are Voigt's averages, an upper bound. Neighbours are counted within 1.32 times the cation's usual distance to its three nearest anions, and their means are over the cations. The mean bond length averages each kind of bond's median. The formation energy is from the elements' crystals and molecules, whose runs had their own cutoff and k-meshes, with no correction. The electrons' responses are plain r²SCAN's. The spectrum is of independent electrons on a finer mesh, with the empty bands raised by HSE06's shift. Tauc's line is fitted where α is 30,000 to 200,000 per cm, and no gap is given where it ends well below the cells' lowest transitions. The index is at 633 nm, from ε∞ in a finite field, with that spectrum's dispersion.", "check_against_measurements": {"summary": "Against measurements on dense films and bulk glasses of oxides and oxynitrides, this method's mean error, and its root-mean-square error in a change, were: density 1% low and 5% (45 cases); Young's modulus 18% low and 21% (29 cases); index 1% high and 3% (34 cases); dielectric constant κ 3% low and 37% (76 cases); Tauc gap 13% low and 23% (31 cases, and 1 with no value). Over amorphous materials of all sorts, they were 1% high and 2% for 50 bond lengths, and 1% high and 13% for 53 coordination numbers. No formation energy or thermal conductivity was compared.", "properties": {"density": {"bar": "met", "least_change_taken_as_resolved": "12%"}, "Young's modulus": {"bar": "missed, with an error in a change of 21% (23% among films), against a bar of 11% and 64% for predicting no change", "least_change_taken_as_resolved": "26%"}, "refractive index": {"bar": "missed, with an error in a change of 4.1% among films, against a bar of 3.5% and 19% for predicting no change", "least_change_taken_as_resolved": "7%"}, "dielectric constant κ": {"bar": "missed, with an error in a change of 37% (45% among films), against a bar of 15% and 90% for predicting no change", "least_change_taken_as_resolved": "57%"}, "mean bond length": {"bar": "missed, with an error in a change of 2.7% among films, against a bar of 2% and 22% for predicting no change", "least_change_taken_as_resolved": "4%"}, "mean coordination number": {"bar": "missed, with an error in a change of 13% (15% among films), against a bar of 10% and 69% for predicting no change", "least_change_taken_as_resolved": "17%"}}}, "atoms_in_the_cell": {"Ga": 4, "O": 64, "Si": 4, "Sn": 22, "Zn": 6}, "density_g_per_cm3": 5.659, "youngs_modulus_gpa": 94.877, "mean_coordination": 5.139, "mean_bond_length_angstrom": 1.999, "formation_energy_ev_per_atom": -1.875, "bulk_modulus_gpa": 76.639, "shear_modulus_gpa": 36.67, "failures": [], "structure_from_the_learned_potential": {"cubic_cell_side_angstrom": 10.933, "positions_angstrom": {"Ga": [[10.032, 2.509, 4.668], [1.416, 4.726, 4.764], [1.85, 8.003, 4.28], [3.598, 0.199, 6.165]], "O": [[8.62, 7.313, 3.907], [7.784, 4.755, 2.676], [0.616, 0.26, 1.346], [8.337, 10.717, 5.003], [9.471, 3.026, 8.628], [5.111, 2.306, 8.306], [10.234, 4.337, 3.945], [3.454, 9.812, 1.343], [8.446, 4.895, 5.839], [1.352, 3.538, 8.189], [9.526, 2.239, 1.793], [3.629, 10.619, 4.315], [9.779, 0.321, 10.103], [0.532, 0.802, 8.287], [5.972, 6.039, 4.3], [7.644, 1.968, 7.219], [1.6, 9.55, 10.234], [7.792, 6.93, 0.708], [3.315, 9.905, 7.728], [8.701, 5.701, 8.51], [10.65, 8.371, 0.661], [5.523, 0.295, 6.195], [6.107, 9.101, 4.397], [6.773, 3.967, 9.29], [9.499, 7.876, 6.343], [8.116, 2.477, 4.409], [7.189, 9.635, 10.874], [4.796, 2.873, 0.659], [6.629, 7.072, 9.231], [1.288, 9.484, 3.282], [2.943, 4.889, 6.009], [5.568, 2.633, 4.394], [4.145, 7.514, 6.956], [7.986, 10.493, 8.085], [4.845, 4.324, 2.534], [5.301, 0.068, 9.632], [3.003, 4.928, 0.692], [1.999, 7.521, 8.321], [10.706, 0.99, 3.641], [6.11, 4.289, 6.464], [4.371, 8.16, 10.05], [2.682, 1.846, 2.713], [2.402, 5.05, 3.198], [3.271, 2.059, 6.551], [1.842, 8.582, 5.968], [0.413, 5.042, 1.369], [2.077, 7.181, 1.612], [10.173, 1.789, 6.354], [3.753, 5.05, 8.508], [1.689, 0.324, 5.797], [9.181, 4.475, 0.08], [1.074, 2.895, 4.954], [3.673, 7.778, 3.927], [2.842, 0.902, 10.123], [9.523, 8.43, 9.299], [9.084, 10.517, 1.901], [0.613, 5.776, 9.41], [6.925, 8.069, 6.647], [0.648, 6.638, 4.142], [5.655, 7.948, 2.019], [5.729, 0.499, 2.836], [5.546, 5.554, 0.231], [0.366, 5.339, 6.346], [0.682, 2.665, 10.871]], "Si": [[4.547, 4.509, 0.922], [10.124, 0.781, 2.099], [2.804, 8.405, 7.201], [1.88, 5.581, 1.717]], "Sn": [[9.891, 6.226, 5.165], [1.479, 9.07, 1.319], [1.76, 0.492, 3.819], [6.959, 4.249, 4.511], [6.129, 8.016, 0.105], [9.394, 1.009, 8.08], [1.221, 2.053, 6.809], [6.769, 0.909, 4.606], [0.86, 0.802, 10.29], [4.32, 3.696, 7.088], [10.791, 4.003, 9.769], [9.114, 9.553, 0.098], [7.521, 5.411, 10.346], [3.588, 9.985, 9.913], [1.837, 5.498, 7.779], [4.676, 9.429, 2.995], [4.583, 2.218, 2.654], [9.638, 4.204, 2.011], [7.873, 3.967, 7.639], [8.28, 7.632, 8.021], [8.006, 8.803, 5.101], [6.298, 0.666, 8.017]], "Zn": [[4.152, 5.881, 3.604], [5.344, 7.562, 5.476], [4.75, 6.715, 8.666], [0.384, 7.718, 9.712], [4.418, 1.963, 10.0], [7.198, 6.714, 2.648]]}}, "structure_relaxed_by_dft": {"cubic_cell_side_angstrom": 10.904, "positions_angstrom": {"Ga": [[9.982, 2.492, 4.659], [1.411, 4.691, 4.744], [1.851, 7.981, 4.261], [3.575, 0.182, 6.158]], "O": [[8.611, 7.289, 3.893], [7.769, 4.741, 2.666], [0.587, 0.249, 1.347], [8.34, 10.716, 4.989], [9.443, 3.011, 8.618], [5.109, 2.28, 8.27], [10.218, 4.31, 3.937], [3.441, 9.787, 1.318], [8.434, 4.867, 5.818], [1.349, 3.515, 8.181], [9.464, 2.221, 1.78], [3.625, 10.619, 4.29], [9.727, 0.316, 10.087], [0.53, 0.777, 8.272], [5.967, 6.038, 4.296], [7.622, 1.94, 7.236], [1.578, 9.522, 10.21], [7.797, 6.948, 0.692], [3.312, 9.878, 7.729], [8.685, 5.711, 8.469], [10.613, 8.326, 0.684], [5.505, 0.272, 6.184], [6.129, 9.137, 4.358], [6.739, 3.989, 9.25], [9.502, 7.867, 6.325], [8.067, 2.461, 4.399], [7.159, 9.624, 10.817], [4.782, 2.879, 0.649], [6.614, 7.08, 9.186], [1.281, 9.479, 3.283], [2.952, 4.877, 5.977], [5.516, 2.624, 4.396], [4.156, 7.496, 6.941], [7.971, 10.408, 8.027], [4.848, 4.329, 2.524], [5.288, 0.063, 9.631], [3.006, 4.948, 0.678], [2.004, 7.49, 8.306], [10.651, 0.979, 3.637], [6.104, 4.272, 6.442], [4.345, 8.13, 10.025], [2.668, 1.84, 2.67], [2.405, 5.024, 3.187], [3.256, 2.046, 6.527], [1.849, 8.56, 5.955], [0.407, 5.035, 1.365], [2.069, 7.179, 1.653], [10.13, 1.79, 6.352], [3.746, 5.013, 8.49], [1.66, 0.3, 5.795], [9.147, 4.464, 0.078], [1.089, 2.85, 4.93], [3.688, 7.777, 3.927], [2.826, 0.91, 10.097], [9.523, 8.42, 9.272], [9.031, 10.459, 1.916], [0.62, 5.76, 9.396], [6.921, 8.069, 6.601], [0.649, 6.608, 4.143], [5.645, 7.94, 2.007], [5.716, 0.515, 2.789], [5.554, 5.561, 0.223], [0.366, 5.3, 6.342], [0.676, 2.66, 10.867]], "Si": [[4.549, 4.517, 0.911], [10.062, 0.764, 2.1], [2.809, 8.379, 7.19], [1.876, 5.572, 1.714]], "Sn": [[9.866, 6.201, 5.165], [1.455, 9.054, 1.327], [1.742, 0.526, 3.823], [6.93, 4.238, 4.492], [6.107, 8.001, 0.096], [9.365, 0.984, 8.067], [1.211, 2.035, 6.8], [6.729, 0.883, 4.586], [0.847, 0.8, 10.271], [4.318, 3.671, 7.059], [10.762, 3.992, 9.754], [9.079, 9.501, 0.11], [7.518, 5.428, 10.296], [3.571, 9.961, 9.922], [1.839, 5.472, 7.761], [4.67, 9.424, 2.972], [4.564, 2.229, 2.639], [9.612, 4.182, 2.004], [7.86, 3.954, 7.617], [8.264, 7.659, 7.992], [8.026, 8.8, 5.069], [6.28, 0.625, 8.004]], "Zn": [[4.138, 5.864, 3.627], [5.344, 7.575, 5.451], [4.736, 6.675, 8.652], [0.403, 7.7, 9.685], [4.409, 1.965, 9.967], [7.181, 6.698, 2.634]]}}, "run_times": ["melt and quench on the learned potential PET-MAD-S 1.6 (with VASP's single points, to correct its pressure), 6 runs (100 to 102 atoms): 2,603 to 4,813 s each on 16 vCPUs (AMD EPYC, Intel Xeon).", "r²SCAN+rVV10 relaxation in VASP, 6 runs (100 to 102 atoms): 669 to 1,911 s each on 16 vCPUs (AMD EPYC).", "r²SCAN response to a field in VASP, 4 runs (100 to 102 atoms): 2,579 to 6,007 s each on 16 vCPUs (AMD EPYC, Intel Xeon).", "r²SCAN+rVV10 force constants in VASP, 4 runs (100 to 102 atoms): 1,298 to 2,535 s each on 16 vCPUs (AMD EPYC).", "r²SCAN+rVV10 elastic constants in VASP, 6 runs (100 to 102 atoms): 2,271 to 4,358 s each on 16 vCPUs (AMD EPYC, Intel Xeon).", "HSE06 levels in VASP, 4 runs (100 to 102 atoms): 348 to 646 s each on 16 vCPUs (AMD EPYC, Intel Xeon).", "r²SCAN optical spectrum in VASP, 4 runs (100 to 102 atoms): 1,412 to 2,857 s each on 16 vCPUs (AMD EPYC)."]}